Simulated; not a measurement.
{"formula": "Zr3MnAl3Ge2", "space_group": "P-62m", "property": "electric field gradients and quadrupole couplings", "method": {"name": "r²SCAN", "program": "dft", "known_error": "In our tests on 74 crystals, none a known magnet or with a U, 83 quadrupole couplings lay typically 10% from the measured ones, but small ones can be far off, and in four salts with nearly degenerate d orbitals Fe's Mössbauer splittings were mostly 1.6 to 3 times too large."}, "notes": ["The gradients are for atoms at rest. Vzz is the tensor's principal value of largest size. A coupling is the size of eQVzz/h, for the isotope's tabulated quadrupole moment Q (Stone, IAEA, INDC(NDS)-0833, 2021).", "The gradients are those of the magnetic state, whose order, uneven filling of the orbitals or slight distortion can give a site a gradient or an asymmetry that the structure's symmetry forbids. Where it makes a site's atoms differ, the largest is given. An NQR line leaves out the hyperfine field of that order, which would split it.", "The remaining notes are on the crystal's structure and ground state.", "r²SCAN can give a metal moments that are too large, or that the real one lacks, and can choose the wrong order."], "caution": "Some of these results are doubtful; see the notes after them.", "values": {"sites": {"Zr": {"Vzz_1e21_V_per_m2": -3.0, "asymmetry": 0.85, "isotope": "91Zr", "quadrupole_coupling_size_MHz": 12.8, "highest_NQR_line_MHz": 3.47}, "Mn": {"Vzz_1e21_V_per_m2": -0.3, "asymmetry": 0.07, "isotope": "55Mn", "quadrupole_coupling_size_MHz": 2.42, "highest_NQR_line_MHz": 0.726}, "Al": {"Vzz_1e21_V_per_m2": -2.58, "asymmetry": 0.07, "Vzz_axis": "along c", "isotope": "27Al", "quadrupole_coupling_size_MHz": 9.13, "highest_NQR_line_MHz": 2.74}, "Ge": {"Vzz_1e21_V_per_m2": -4.78, "asymmetry": 0.05, "isotope": "73Ge", "quadrupole_coupling_size_MHz": 22.6, "highest_NQR_line_MHz": 3.77}}}, "structure": {"cell": {"a": 6.678, "c": 4}, "sites": [["Zr", "3f", 0.4012, 0, 0], ["Mn", "1a", 0, 0, 0], ["Al", "3g", 0.7681, 0, 0.5], ["Ge", "2d", "1/3", "2/3", 0.5]], "relaxed_in": "r²SCAN", "starting_structure": "a calculated one from the Alexandria database"}, "ground_state": {"method": "r²SCAN", "program": "dft", "energy_above_hull_meV_per_atom": 70, "magnetic_order": "antiferromagnetic"}, "notes_on_the_results": {"notes": ["By Löwdin's projections, Al's p orbital along the axis of Vzz holds 0.93 electrons, and the two across it 0.70 each on average. These counts move charge from anions to cations, so they compare only between sites with like neighbours, and to about 0.03 electron. In our tests such counts followed large changes of a gradient, but not always those of about 10%.", "At Zr, Mn and Ge, a coarser mesh of k-points may change the gradient by up to a quarter, or by 0.04 × 10²¹ V/m² where it is small.", "Where the asymmetry is near 1, Vzz's sign and axis say little."]}, "run_times": {"this_property": ["r²SCAN single point with electric field gradients, 2 runs (18 atoms, spin-polarised): 69 s (300 k-points) and 93 s (600 k-points) on 16 vCPUs (AMD EPYC).", "r²SCAN single point (18 atoms, 300 k-points, spin-polarised): 78 s on 16 vCPUs (AMD EPYC).", "Together these used 64 vCPU-minutes."]}}